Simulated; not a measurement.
{"title": "Selective deposition: a molecule's loss from a full layer of SiMe₂(nOct)(NMe₂) [(dimethylamino)dimethyl(octyl)silane] on bare TiN(100), by heat", "notation": "A star marks what is bound to the surface. Where an atom or a bond is called the face's, it may be the layer's.", "scope": "Only a few sorts of loss were searched, and “the by-product” is whatever leaves the layer. The molecule's going back as it came isn't among them. What a scission leaves on the metal wasn't followed further.", "series": [{"series": "Selective deposition: a molecule's loss from a layer of SiMe₂(nOct)(NMe₂) [(dimethylamino)dimethyl(octyl)silane] on each surface, by heat", "what_changes": "the surface"}, {"series": "Selective deposition: a molecule's loss from a layer of each inhibitor on bare TiN(100), by heat", "what_changes": "the inhibitor"}], "method": {"slab": "The slab was cut from the bulk crystal, with 4 atomic layers. The lowest 2 are held at the bulk's places. Its pattern was then repeated in a wider cell. It carries a layer of SiC₁₂H₂₈N from SiMe₂(nOct)(NMe₂), held by C–Ti and N–Ti bonds (SiMe₂(nOct)(NMe₂) → SiC₁₂H₂₈N* + ½ H₂), with 2 in the cell, or 1.1 per nm². Learned potentials proposed that packing, and it's full by our own criterion. For each sort of loss up to three molecules were tried, from the half that the potential finds better held (or the nearest pairs, for a disulfide), and the easiest is given. A weaker one may go sooner, and the last ones later. For this record DFT relaxed all but the 80 held atoms of the slab's 244 (Ti₈₀Si₂C₂₄H₅₆N₈₂), in a periodic cell of 13.36 by 13.36 Å at 90° (1.78 nm²) that is 27.5 Å high.", "dft": "Plane-wave PAW DFT, with a cutoff of 510 eV (around which the plane waves fade out), a 2×2 mesh of k-points shifted from Γ by 0.5 and 0.5 of a step, Gaussian smearing of 0.2 eV and a dipole correction. Structures were converged on r²SCAN+rVV10's own forces, to 0.03 eV/Å unless a doubt says otherwise, by our optimiser, in which a learned potential only chooses the next point. Each energy is then a single point with a search for lower electronic states, magnetic ones included. The values in optB88-vdW, rev-vdW-DF2 and RPBE are such single points on r²SCAN+rVV10's structures, and not those methods' own minima or saddles. RPBE has no dispersion term, so can put a state that dispersion binds, as it does a large adsorbed molecule, far too high.", "search_for_reactions": "The sorts of reaction were chosen by rule, from the molecule's groups and the face's sites. Each was searched with the potential PET-MAD (PET-MAD-S 1.6, learned from r²SCAN without spin), with D3(BJ) added, from many conformers at a few sites of each kind, by climbing from half-made bonds and by driving them. DFT followed the likeliest paths of the likeliest sorts, going by their tops and by how firmly their products are held. A product is its own path's, and a lower one may lie at another site. A saddle has a negative curvature in DFT, and was followed down on both sides. No barrier was searched for between the layer and a path's own start. A lower path, or another reaction altogether, may exist.", "warnings": "The optimiser's points go through the program's interface for dynamics, which can warn of a trajectory's energy whenever the search jumps to an unrelated structure. A real change of electronic state at a given structure shows against its single point, and is then listed as a doubt.", "states": "All of these are r²SCAN+rVV10's, unless a key names another method. An atom's number is its place in the cell, and a bonded neighbour is any atom within about 1.3 times the sum of the covalent radii, which at a saddle can be a mere contact. Energies count from the surface before the step, with any arriving gas far away. An imaginary wavenumber is from DFT's curvature along a direction that the optimiser's model gave, so its size is a lower limit. The dipole is the whole cell's, and is positive where its positive end is on top. Lists of vibrations hold the other atoms still, and so can give a smaller imaginary one. Positions are those of the molecule and the atoms that hold it, with the vacuum along +z."}, "known_errors": ["This method's transition states missed our check against measurements: r²SCAN+rVV10 put 18 of 19, mostly of small molecules on silicon and metals, lower against the gas than experiments do, and was off by 0.38 eV on average (76% of their mean size, or 3.7 decades in a rate at 250 °C), and rev-vdW-DF2 by 0.30 eV (59%). A second check judged r²SCAN+rVV10's mean errors by pass marks that we fixed beforehand. Its measurements are mostly of small molecules, and its desorptions mostly of weakly bound ones, near 200 K. The 55 free-energy barriers to desorption from metals were 22% off, mostly too high, which passes, but is no better than guessing one value for all (rev-vdW-DF2 was 30% off, mostly too low, and misses). Without Au and Ag r²SCAN+rVV10's error is 32%, which would miss. The 31 on bare oxides and graphite were 18% off, which passes (rev-vdW-DF2 was 29% off, and misses). The 20 prefactors of desorption were 1.5 decades off, mostly too high, which only just passes, but is no better than guessing one value for all. The 16 free-energy barriers to a first reaction on metals were 26% off, mostly too low, which misses (rev-vdW-DF2 was 26% off, mostly too low, and misses). The 14 free-energy barriers to a layer's decomposition on metals were 51% off, mostly too high, which misses, and is no better than guessing one value for all (rev-vdW-DF2 was 50% off, and misses). The worst was four times too high, in a perfect layer that left its fragments no free site, and 3 more layers gave no value. The 10 chances that a precursor reacts at a collision were 4.2 decades off, too high in 8, which misses, and is no better than guessing one value for all (rev-vdW-DF2 was 4.0 decades off, too high in 8, and misses). About half of those references are our estimates from the dose that saturates a face, whereas the calculation is for its best site. The 12 chances that H₂ or CH₄ reacts at a collision with a metal were 1.6 decades off, too high in 12, which passes (rev-vdW-DF2 was 1.0 decades off, too high in 10, and passes). The 43 full layers' densities were 27% off, which misses. On metals the outcome was right for 42 of 43 molecules that react on heating, and 18 of 27 that leave whole, which misses. Another 5 of its slowest cases hadn't ended. No rate was checked for a precursor of Mo, Ru or Hf, on a native oxide, or for any precursor on a layer.", "Outside the rates, energies are electronic ones, extrapolated to no smearing, with no zero-point, thermal or entropy terms and no spin–orbit coupling. They hold for this slab and coverage, and the slab's size wasn't varied for this case.", "The layer is one small, perfect patch, and its neighbours' rearranging adds noise to every energy. A molecule beside a gap, a step or an earlier loss may go much sooner. One that has made further bonds to the face or to its neighbours, which this layer leaves out, may go much later.", "These are calculated steps on ideal slabs, and no forecast of whether or where a film grows, even where the methods agree. A rule that we built on such steps called 22 of 50 published cases of selective deposition rightly (44%), where always saying “no selectivity” gets 25."], "doubts": ["Only the scission of one of each molecule's Si–C bonds was searched. Its other bonds may part far sooner.", "Some of these results are doubtful; see the notes after them."], "reactions": [{"sort": "Si–C scission", "equation": "C₁₂H₂₈NSi* → CH₃* + C₁₁H₂₅NSi*", "reacting_bonds": {"where_the_path's_search_began": "with the C brought to a Ti atom bonded to five N, for the first molecule that was tried", "bonds_to_break": ["Si161–C162"], "pairs_that_the_search_drew_together": ["C162–Ti135", "Si161–Ti135"], "bonds_free_to_break_or_stay": ["N196–Ti138"]}, "outcome": "One saddle was found on the path.", "doubts": ["Some of these results are doubtful; see the notes after them."], "values": [{"quantity": "energy of the highest saddle, from the surface before it", "eV": {"r²SCAN+rVV10": 1.92, "optB88-vdW": 1.91, "rev-vdW-DF2": 1.97, "RPBE": 2.26}, "agreement": "The slab's 3 methods with dispersion agree on the sign, and span 0.06 eV, or 3% of r²SCAN+rVV10's value. RPBE, without dispersion, has the same sign as r²SCAN+rVV10."}, {"quantity": "reaction energy with all the products on the surface, from the surface before it", "eV": {"r²SCAN+rVV10": 1.86, "optB88-vdW": 1.86, "rev-vdW-DF2": 1.92, "RPBE": 2.2}, "agreement": "The slab's 3 methods with dispersion agree on the sign, and span 0.06 eV, or 3% of r²SCAN+rVV10's value. RPBE, without dispersion, has the same sign as r²SCAN+rVV10."}], "states": [{"state": "the path's start", "is": "a minimum", "energy_eV": 1.87, "lengths_Å": {"Si161–C162": 2.34, "C162–Ti135": 2.32, "Si161–Ti135": 2.63, "N196–Ti138": 2.27}, "other_bonds_since_the_reactants": "N115–Ti135 parted"}, {"state": "the saddle", "is": "a saddle", "energy_eV": 1.92, "lengths_Å": {"Si161–C162": 2.59, "C162–Ti135": 2.27, "Si161–Ti135": 2.62, "N196–Ti138": 2.29}, "imaginary_wavenumber_per_cm": 127, "bonded_neighbours_Å": {"Ti135": "N152 2.09, N141 2.17, N153 2.21, N147 2.23, N115 2.59, C162 2.27, Si161 2.62", "Ti138": "N141 2.11, N144 2.11, N118 2.12, N143 2.13, N152 2.19, N196 2.29", "Si161": "N196 1.83, C166 1.91, C177 1.92, Ti135 2.62", "C162": "H163 1.09, H165 1.09, H164 1.10, Ti135 2.27", "N196": "C197 1.46, C195 1.50, Si161 1.83, Ti138 2.29"}, "bader_charges_e": {"Ti135": 1.83, "Ti138": 1.92, "Si161": 1.96, "C162": -0.39, "N196": -1.45}, "work_function_eV": 2.8, "dipole_e_Å": -0.28, "other_bonds_since_the_reactants": "N115–Ti135 parted"}, {"state": "the path's end", "is": "a minimum", "energy_eV": 1.86, "lengths_Å": {"Si161–C162": 2.74, "C162–Ti135": 2.22, "Si161–Ti135": 2.65, "N196–Ti138": 2.31}, "bonded_neighbours_Å": {"Ti135": "N152 2.13, N141 2.17, N153 2.19, N147 2.21, N115 2.58, C162 2.22, Si161 2.65", "Ti138": "N144 2.11, N118 2.11, N141 2.11, N143 2.12, N152 2.18, N196 2.31", "Si161": "N196 1.82, C166 1.90, C177 1.91, Ti135 2.65", "C162": "H165 1.09, H163 1.10, H164 1.11, Ti135 2.22", "N196": "C197 1.46, C195 1.50, Si161 1.82, Ti138 2.31"}, "bader_charges_e": {"Ti135": 1.85, "Ti138": 1.92, "Si161": 1.93, "C162": -0.36, "N196": -1.45}, "work_function_eV": 2.81, "dipole_e_Å": -0.29, "other_bonds_since_the_reactants": "N115–Ti135 parted"}], "vibrations_at_its_top": {"method": "r²SCAN+rVV10, harmonic, with imaginary wavenumbers written as negative", "moving_atoms": "CH3", "zero_point_energy_less_the_reactants_eV": -0.05, "wavenumbers_per_cm": [3084, 3049, 2976, 1444, 1402, 1176, 690, 504, 375, 275, 234, -136]}, "positions_Å": {"the saddle": "N115 4.01 5.35 10.24; N118 5.35 2.68 10.27; Ti135 4.00 5.27 12.83; Ti138 5.40 2.70 12.39; N141 6.02 4.71 12.29; N143 4.69 0.69 12.38; N144 7.38 1.97 12.27; N147 1.97 6.01 12.28; N152 3.32 3.35 12.36; N153 4.68 7.33 12.39; Si161 4.74 4.00 15.00; C162 2.98 5.87 14.76; H163 1.98 5.43 14.80; H164 2.80 6.93 14.51; H165 3.36 5.90 15.79; C166 5.32 4.78 16.64; C177 3.51 2.63 15.51; C195 7.44 3.76 14.49; N196 6.17 2.95 14.53; C197 6.43 1.70 15.25", "the path's end": "N115 4.01 5.35 10.24; N118 5.35 2.68 10.26; Ti135 3.99 5.32 12.82; Ti138 5.40 2.69 12.37; N141 6.01 4.71 12.29; N143 4.69 0.69 12.38; N144 7.38 1.98 12.28; N147 1.96 5.99 12.27; N152 3.32 3.35 12.36; N153 4.69 7.34 12.37; Si161 4.71 4.00 15.00; C162 3.11 6.19 14.66; H163 2.35 5.52 15.09; H164 2.50 7.08 14.39; H165 3.75 6.52 15.48; C166 5.19 4.79 16.66; C177 3.46 2.63 15.49; C195 7.41 3.78 14.50; N196 6.14 2.97 14.54; C197 6.39 1.73 15.26"}, "notes_on_the_results": {"doubts": ["The path's start lies 1.87 eV above the surface before the step. No path up to it was converged, so a higher saddle may lie there.", "At the saddle none of the step's own bonds is clearly forming or breaking: each is either well beyond a bond's length or little changed by the unstable mode, in which H165 moves most. So it's either a very loose saddle or that of another motion on the way, such as a group's turning. Values that rest on it are this path's, and a better path may lie lower."]}}], "rates": {"about": "Rates are by transition-state theory, from each named method's energies on r²SCAN+rVV10's structures, with a value for each temperature. The spread is the range of the methods' logarithms. rev-vdW-DF2 and optB88-vdW are close kin, so their agreement shows little. Gases are ideal, with their translation, rigid rotation, symmetry number and spin. Calculated vibrations are r²SCAN+rVV10's harmonic ones, of the whole molecule and of the surface's light atoms that it engages. A small imaginary one counts as real, and any under 50 cm⁻¹ is raised to that. Estimated vibrations come from a rule of ours, which turns a gas's rigid motions into soft vibrations and is fitted to calculated ones, so their prefactors are only typical ones. On 919 calculated states, most of them outside that fit, it misses the free energy's thermal part by 12% on average (about 13-fold in a rate at 280 °C), and by far more with bulky ligands, so it's shifted to match a like calculated state where there is one. “At once” marks a constant over kT/h, about 10¹³ s⁻¹, where this theory fails and no spread is given. A reaction's rate is how fast an unreacted site is converted for good, if that were its only reaction. A product can fall back until its by-product leaves, or until a further step uses it up, which is assumed to take a second. Only the time that a site spends unreacted is counted, so a rate can exceed that step's. Tunnelling, other conformers and a weakly bound molecule's free gliding are left out, so the spread isn't the whole error. These are single steps on an ideal face, and not rates of growth.", "celsius": [150, 250, 350, 450], "reactions": [{"equation": "C₁₂H₂₈NSi* → CH₃* + C₁₁H₂₅NSi*", "note": "By r²SCAN+rVV10 at 150 °C its product mostly falls back, so its rate rests on the assumed further step, and would be higher if that is quicker, as when its parts move apart on the metal or one of them desorbs.", "vibrations": "calculated and estimated", "over_its_transition_state": {"log10_prefactor_per_second_at_250_C": 13.0, "arrhenius_activation_energy_eV_at_250_C": {"r²SCAN+rVV10": 1.89, "rev-vdW-DF2": 1.95, "optB88-vdW": 1.89}, "log10_rate_constant_per_second": {"r²SCAN+rVV10": [-9.5, -5.2, -2.3, -0.2], "rev-vdW-DF2": [-10.2, -5.8, -2.7, -0.6], "optB88-vdW": [-9.5, -5.2, -2.3, -0.2], "spread": [0.7, 0.6, 0.4, 0.4]}}, "log10_reverse_rate_constant_per_second": {"r²SCAN+rVV10": [12.3, 12.5, 12.7, 12.8], "rev-vdW-DF2": [12.3, 12.6, 12.7, 12.8], "optB88-vdW": [12.3, 12.5, 12.6, 12.8], "spread": [0.0, 0.1, 0.1, 0.0]}, "log10_rate_of_first_reaching_its_product_per_site_per_second": {"r²SCAN+rVV10": [-9.5, -5.2, -2.3, -0.2], "rev-vdW-DF2": [-10.2, -5.8, -2.7, -0.6], "optB88-vdW": [-9.5, -5.2, -2.3, -0.2], "spread": [0.7, 0.6, 0.4, 0.4]}, "log10_rate_per_site_per_second": {"r²SCAN+rVV10": [-21.8, -17.7, -14.9, -12.9], "rev-vdW-DF2": [-22.5, -18.3, -15.4, -13.4], "optB88-vdW": [-21.7, -17.7, -14.9, -12.9], "spread": [0.8, 0.6, 0.5, 0.5]}}]}, "notes_on_the_results": {"doubts": ["In C₁₂H₂₈NSi* → CH₃* + C₁₁H₂₅NSi* nothing was followed to the gas. Its products lie where the path ended, which may be far above their lowest places. So the molecule may decompose nearly as fast as it crosses that top."]}, "run_times": ["r²SCAN+rVV10 relaxation, with the learned potential PET-MAD choosing the steps (244 atoms): 625 s on 16 vCPUs (Intel Xeon).", "r²SCAN+rVV10 single point, with a search for lower electronic states, 4 runs (244 atoms): 1,613 to 4,054 s each on 16 vCPUs (Intel Xeon).", "search for the step's paths with the learned potential PET-MAD and D3(BJ) (244 atoms): 6,643 s on 32 vCPUs (AMD EPYC).", "r²SCAN+rVV10 search for saddles and their ends in the DFT code, with the learned potential PET-MAD choosing the steps (244 atoms): 4,227 s on 16 vCPUs (Intel Xeon).", "rev-vdW-DF2 single point, with a search for lower electronic states (244 atoms): 657 s on 16 vCPUs (Intel Xeon).", "optB88-vdW single point, with a search for lower electronic states (244 atoms): 1,626 s on 16 vCPUs (Intel Xeon).", "RPBE single point, with a search for lower electronic states (244 atoms): 1,492 s on 16 vCPUs (Intel Xeon).", "rev-vdW-DF2 single points on 2 structures in the DFT code, with a search for lower electronic states (244 atoms): 3,021 s on 16 vCPUs (Intel Xeon).", "optB88-vdW single points on 2 structures in the DFT code, with a search for lower electronic states (244 atoms): 2,523 s on 16 vCPUs (Intel Xeon).", "RPBE single points on 2 structures in the DFT code, with a search for lower electronic states (244 atoms): 1,638 s on 16 vCPUs (Intel Xeon).", "r²SCAN+rVV10 force constants by finite differences in the DFT code, 2 runs (244 atoms): 1,440 to 5,843 s each on 16 vCPUs (AMD EPYC, Intel Xeon)."]}